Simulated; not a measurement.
{"material": "amorphous SiO₂/largely crystalline HfO₂ with an oxide layer of 75% Mo and 25% In", "family": "dipole layers between amorphous silica and largely crystalline hafnia", "design": {"dopant": "Mo", "codopant": "In", "share": 25}, "added_cations_1e14_per_cm2": {"In": 1.81, "Mo": 5.44}, "method": "Learned potentials made this structure. NEP89 quenched the two films, and PET-MAD relaxed them, and then, with every mass set to 25 u, melted the middle of the stack at 5000 K, held it at 3200 K for 4.5 ps, cooled it to 1400 K in 9 ps and then to 100 K, and relaxed it. r²SCAN at 500 eV (PAW, Γ point, dipole correction) then relaxed it for up to 12 steps, towards 0.12 eV/Å. Atoms tagged 0 stayed where the potentials put them, and those tagged 2 moved as one body. The undoped stacks' and crystalline oxides' values were calculated beforehand in the DFT code, with the same PAW files. A threshold shift is the vacuum step of a blank, which is the same stack with a layer of HfO₂, less this stack's.", "check_against_measurements": "This method missed its check: for six elements, differences between mean shifts were 0.32 V off, where 0.25 was allowed and predicting no change gives 0.44. That supports a large change's direction, and not its size. The other quantities are unchecked. No measured shift was compared for In. No measured shift was compared for Mo.", "limits": "There is no silicon channel, gate metal or fixed charge, and the layer was put at the interface by hand. The potentials have no explicit long-range electrostatics. PET-MAD's energies favour large dipoles more than r²SCAN's do, so it probably exaggerates differences between layers. The slab's free faces can set its gap. The melt's height is fixed by an assumed volume for each oxide, which the added thickness mostly repeats.", "note": "This is one small glass. Its step scatters from glass to glass by 0.6 to 1.2 V, depending on the layer, so only the mean of many is a prediction. A state's shares are as the DFT code divides it among the atoms, and another division would give other shares.", "zero_of_the_shifts": "The blank only adds HfO₂ to HfO₂, which should shift nothing, yet its vacuum step lies 0.26 ± 0.05 V from that of the stack with no layer, for an unknown cause. So the zero of these shifts is unsure by about that much, and those from the blank were mostly more negative than the measured ones.", "threshold_shift_of_all_cells_V": {"mean": -0.289, "standard_error": 0.073, "cells": 125, "mean_from_the_stack_with_no_layer": -0.028}, "r2SCAN": {"vacuum_step_hafnia_less_silica_eV": -0.471, "slab_gap_eV": 1.958, "highest_filled_state_shares": {"O": 0.95, "Si": 0.0, "Hf": 0.05, "Mo": 0.0, "In": 0.0}, "lowest_empty_state_shares": {"O": 0.35, "Si": 0.02, "Hf": 0.0, "Mo": 0.58, "In": 0.05}, "threshold_shift_V": -0.296, "largest_force_left_eV_per_angstrom": 0.074, "dopants": {"In": {"effective_coordination_number": 5.48, "oxygen_bond_angstrom": 2.158, "share_of_its_oxygens_on_Si": 0.09, "share_of_its_oxygens_on_Hf": 0.45}, "Mo": {"effective_coordination_number": 3.95, "oxygen_bond_angstrom": 1.788, "share_of_its_oxygens_on_Si": 0.15, "share_of_its_oxygens_on_Hf": 0.42}}, "Si_O_Si_bridges": 46, "oxygens_on_one_Si": 4, "O_O_bonds": 0}, "structure_from_the_learned_potentials": {"cell_angstrom": [10.5, 10.5, 31.0], "elements": "O Si Si O O Si Si O O Si O O O O O O Si Si O O O O O Si O O O O O Si O O Si Si Si O O O O O Si O Si O O Si O Si O O O O O O Si Si Si O Si O Si O O O O O Si Si Si O O O O O Hf O O O O O Hf O Hf O Hf O O O O Hf O O O O O Hf O Hf Hf O Hf O O Hf Hf O O O O Hf O O Hf O O Hf Hf O Hf Hf O Hf Hf O O O Hf O O O O Hf O Hf O O Hf Hf O O O O O O O O O Mo O Mo Mo O O Mo O O Mo O O O In O O O O O In O O O O O Mo", "tags": "10001001011011011111001100001111101001110010110010011001110010110010011122221221212122121122222112222121121211221221121211111121211221122211111111111111111111111111111111111", "positions_angstrom": [[0.771, 3.887, 10.766], [0.858, 0.258, 6.858], [0.683, 7.931, 6.51], [0.767, 7.976, 8.14], [5.243, 2.639, 15.33], [5.648, 7.048, 6.764], [1.409, 3.101, 6.923], [4.301, 6.092, 12.655], [6.904, 7.275, 5.712], [2.911, 1.587, 12.313], [0.202, 9.382, 12.388], [8.52, 2.298, 8.385], [4.41, 2.196, 12.233], [5.642, 0.025, 12.134], [2.857, 6.079, 8.23], [2.664, 0.016, 12.567], [2.713, 6.451, 12.477], [5.884, 1.602, 11.951], [8.971, 7.508, 11.526], [1.949, 9.009, 10.453], [10.346, 3.455, 6.665], [1.143, 9.414, 5.976], [2.193, 2.384, 13.534], [9.439, 9.04, 11.414], [4.306, 6.373, 6.109], [8.108, 4.556, 7.164], [7.948, 8.412, 7.797], [8.141, 2.042, 5.912], [8.078, 9.83, 11.785], [7.692, 2.631, 9.756], [9.307, 5.066, 11.877], [2.288, 6.267, 10.916], [5.458, 6.562, 11.605], [8.178, 8.204, 6.176], [6.542, 9.424, 11.405], [1.36, 10.481, 8.381], [1.685, 6.778, 5.982], [2.285, 1.839, 10.84], [6.396, 9.395, 9.795], [2.431, 7.991, 12.849], [8.206, 0.493, 6.466], [6.148, 6.028, 7.913], [9.935, 3.628, 11.617], [6.993, 0.261, 7.561], [1.823, 5.534, 13.497], [1.808, 9.249, 12.066], [1.627, 2.932, 8.51], [8.802, 3.104, 6.989], [9.934, 9.39, 9.912], [5.395, 8.51, 7.494], [6.852, 3.969, 9.415], [8.87, 2.715, 10.846], [4.747, 6.428, 10.14], [9.749, 0.4, 6.98], [2.838, 5.842, 6.636], [2.021, 3.196, 10.022], [8.355, 6.092, 11.111], [6.848, 5.75, 11.625], [6.639, 9.308, 8.229], [1.596, 1.596, 6.29], [0.732, 2.569, 14.198], [2.412, 4.269, 6.35], [5.927, 8.057, 11.963], [6.538, 1.731, 10.462], [9.667, 7.594, 5.987], [8.064, 9.692, 5.471], [3.32, 5.754, 9.754], [0.899, 9.18, 9.231], [7.376, 5.182, 8.481], [8.375, 6.0, 9.477], [10.194, 2.922, 13.034], [3.338, 4.144, 9.982], [4.594, 6.605, 23.718], [4.264, 8.354, 25.528], [3.115, 10.105, 25.103], [7.072, 4.855, 25.482], [5.643, 10.065, 19.974], [9.517, 8.358, 25.526], [7.115, 10.108, 23.523], [0.666, 1.485, 21.747], [0.451, 1.355, 23.996], [2.938, 8.422, 18.068], [5.708, 4.854, 24.004], [8.379, 4.689, 21.759], [3.118, 3.104, 25.1], [1.82, 4.86, 25.479], [3.529, 3.198, 19.811], [7.121, 6.599, 23.521], [5.937, 1.287, 21.863], [7.156, 9.861, 21.357], [4.591, 3.105, 23.71], [4.59, 10.108, 23.718], [9.842, 6.608, 23.713], [1.819, 1.355, 25.469], [9.516, 4.86, 25.529], [2.108, 10.178, 21.331], [0.852, 8.347, 21.889], [8.371, 6.605, 25.106], [5.706, 1.357, 24.007], [9.514, 1.351, 25.524], [8.37, 3.106, 25.111], [8.412, 10.152, 16.565], [1.866, 3.109, 23.516], [2.116, 3.179, 21.336], [4.8, 4.769, 20.201], [7.121, 3.106, 23.524], [1.123, 6.89, 19.764], [9.842, 3.109, 23.72], [6.711, 5.454, 19.319], [9.854, 1.256, 20.156], [9.836, 10.105, 23.708], [7.075, 8.355, 25.474], [9.833, 4.683, 20.383], [1.866, 10.102, 23.515], [1.87, 6.604, 23.516], [7.381, 2.899, 21.454], [7.701, 8.772, 18.137], [4.26, 1.36, 25.528], [7.386, 6.678, 21.439], [3.118, 6.604, 25.104], [3.217, 4.989, 21.496], [4.686, 1.393, 20.169], [2.299, 6.812, 21.381], [7.561, 6.904, 17.072], [0.713, 4.798, 21.833], [7.357, 4.608, 14.322], [0.457, 4.859, 24.001], [5.886, 5.044, 21.832], [1.823, 8.357, 25.473], [0.6, 9.781, 16.787], [9.115, 6.498, 20.287], [8.369, 10.104, 25.105], [7.072, 1.359, 25.483], [9.946, 8.358, 20.327], [8.452, 1.129, 21.595], [4.262, 4.851, 25.523], [0.455, 8.359, 23.998], [5.704, 8.356, 24.004], [9.638, 8.128, 18.243], [3.207, 1.412, 21.607], [5.52, 8.655, 17.91], [8.768, 2.978, 19.929], [0.616, 10.086, 19.966], [6.026, 8.241, 21.982], [3.472, 0.396, 15.867], [8.552, 10.124, 19.581], [3.33, 8.524, 21.184], [4.274, 8.644, 19.189], [10.177, 1.649, 17.803], [9.971, 0.493, 16.43], [4.092, 1.807, 16.552], [0.81, 3.213, 19.686], [9.394, 4.796, 18.127], [7.672, 5.304, 17.819], [5.988, 3.047, 20.021], [1.322, 7.467, 15.506], [0.851, 5.826, 15.099], [0.234, 1.158, 14.879], [6.879, 4.128, 16.848], [5.006, 1.403, 17.994], [0.833, 3.564, 17.586], [3.301, 10.366, 19.577], [7.187, 7.984, 19.809], [9.707, 5.982, 14.817], [4.24, 6.775, 19.706], [8.626, 8.456, 21.842], [1.066, 7.578, 17.698], [0.732, 3.701, 15.366], [2.733, 2.831, 17.049], [6.884, 2.209, 13.077], [1.248, 5.535, 17.001], [8.365, 2.271, 15.536], [7.016, 3.027, 14.753]]}, "structure_after_r2SCAN": {"cell_angstrom": [10.5, 10.5, 31.0], "elements": "O Si Si O O Si Si O O Si O O O O O O Si Si O O O O O Si O O O O O Si O O Si Si Si O O O O O Si O Si O O Si O Si O O O O O O Si Si Si O Si O Si O O O O O Si Si Si O O O O O Hf O O O O O Hf O Hf O Hf O O O O Hf O O O O O Hf O Hf Hf O Hf O O Hf Hf O O O O Hf O O Hf O O Hf Hf O Hf Hf O Hf Hf O O O Hf O O O O Hf O Hf O O Hf Hf O O O O O O O O O Mo O Mo Mo O O Mo O O Mo O O O In O O O O O In O O O O O Mo", "tags": "10001001011011011111001100001111101001110010110010011001110010110010011122221221212122121122222112222121121211221221121211111121211221122211111111111111111111111111111111111", "positions_angstrom": [[0.846, 3.862, 10.798], [0.858, 0.258, 6.858], [0.683, 7.931, 6.51], [0.767, 7.976, 8.14], [5.416, 2.786, 15.388], [5.648, 7.048, 6.764], [1.409, 3.101, 6.923], [4.337, 6.09, 12.64], [6.904, 7.275, 5.712], [2.976, 1.586, 12.278], [0.232, 9.369, 12.387], [8.52, 2.298, 8.385], [4.475, 2.192, 12.229], [5.671, 0.01, 12.142], [2.857, 6.079, 8.23], [2.689, 0.024, 12.55], [2.752, 6.455, 12.463], [5.95, 1.586, 11.998], [8.986, 7.517, 11.506], [1.96, 9.004, 10.442], [10.346, 3.455, 6.665], [1.143, 9.414, 5.976], [2.265, 2.426, 13.464], [9.462, 9.046, 11.418], [4.306, 6.373, 6.109], [8.108, 4.556, 7.164], [7.948, 8.412, 7.797], [8.141, 2.042, 5.912], [8.104, 9.832, 11.795], [7.723, 2.649, 9.773], [9.384, 5.098, 11.857], [2.32, 6.265, 10.904], [5.496, 6.55, 11.592], [8.178, 8.204, 6.176], [6.573, 9.42, 11.408], [1.36, 10.481, 8.381], [1.685, 6.778, 5.982], [2.381, 1.817, 10.789], [6.422, 9.399, 9.797], [2.476, 7.996, 12.829], [8.206, 0.493, 6.466], [6.148, 6.028, 7.913], [9.995, 3.645, 11.638], [6.993, 0.261, 7.561], [1.864, 5.539, 13.472], [1.837, 9.252, 12.055], [1.627, 2.932, 8.51], [8.802, 3.104, 6.989], [9.942, 9.408, 9.915], [5.395, 8.51, 7.494], [6.852, 3.969, 9.415], [8.921, 2.764, 10.84], [4.777, 6.424, 10.128], [9.749, 0.4, 6.98], [2.838, 5.842, 6.636], [2.071, 3.184, 10.01], [8.392, 6.091, 11.102], [6.885, 5.736, 11.613], [6.639, 9.308, 8.229], [1.596, 1.596, 6.29], [0.834, 2.594, 14.193], [2.412, 4.269, 6.35], [5.969, 8.042, 11.944], [6.608, 1.734, 10.511], [9.667, 7.594, 5.987], [8.064, 9.692, 5.471], [3.347, 5.753, 9.744], [0.899, 9.18, 9.231], [7.376, 5.182, 8.481], [8.39, 5.991, 9.467], [10.25, 2.95, 13.062], [3.379, 4.142, 9.955], [4.984, 6.65, 23.723], [4.654, 8.399, 25.534], [3.506, 10.15, 25.108], [7.463, 4.9, 25.488], [6.04, 10.115, 19.952], [9.907, 8.403, 25.531], [7.506, 10.153, 23.528], [1.051, 1.53, 21.746], [0.842, 1.4, 24.002], [3.287, 8.405, 18.085], [6.099, 4.899, 24.01], [8.771, 4.737, 21.773], [3.509, 3.149, 25.106], [2.211, 4.905, 25.484], [3.885, 3.242, 19.784], [7.512, 6.644, 23.526], [6.316, 1.326, 21.86], [7.522, 9.922, 21.374], [4.982, 3.15, 23.715], [4.98, 10.152, 23.724], [10.233, 6.653, 23.718], [2.209, 1.4, 25.474], [9.906, 4.905, 25.535], [2.484, 10.219, 21.335], [1.24, 8.377, 21.885], [8.762, 6.65, 25.111], [6.097, 1.402, 24.013], [9.904, 1.396, 25.53], [8.76, 3.151, 25.116], [8.755, 10.143, 16.573], [2.256, 3.154, 23.522], [2.494, 3.217, 21.334], [5.166, 4.807, 20.193], [7.512, 3.15, 23.53], [1.504, 6.887, 19.765], [10.232, 3.154, 23.726], [7.054, 5.436, 19.216], [10.205, 1.288, 20.178], [10.226, 10.15, 23.713], [7.465, 8.4, 25.48], [10.203, 4.737, 20.394], [2.256, 10.147, 23.521], [2.261, 6.649, 23.522], [7.748, 2.961, 21.456], [8.03, 8.799, 18.166], [4.651, 1.404, 25.534], [7.776, 6.73, 21.464], [3.508, 6.649, 25.109], [3.608, 5.012, 21.514], [5.064, 1.43, 20.162], [2.686, 6.831, 21.391], [7.923, 6.968, 17.056], [1.1, 4.846, 21.83], [7.61, 4.605, 14.153], [0.847, 4.904, 24.007], [6.281, 5.073, 21.81], [2.213, 8.402, 25.478], [0.972, 9.828, 16.831], [9.491, 6.546, 20.313], [8.76, 10.149, 25.11], [7.462, 1.404, 25.489], [10.325, 8.4, 20.34], [8.829, 1.181, 21.617], [4.653, 4.896, 25.529], [0.846, 8.404, 24.003], [6.094, 8.401, 24.01], [9.995, 8.147, 18.266], [3.591, 1.451, 21.596], [5.862, 8.693, 17.906], [9.142, 3.02, 19.951], [0.988, 10.13, 19.977], [6.409, 8.293, 21.983], [4.123, 0.232, 15.75], [8.912, 10.135, 19.609], [3.704, 8.558, 21.177], [4.628, 8.674, 19.189], [10.443, 1.681, 17.824], [10.296, 0.494, 16.473], [4.39, 1.71, 16.516], [1.177, 3.258, 19.685], [9.723, 4.831, 18.11], [8.02, 5.34, 17.734], [6.355, 3.076, 20.018], [1.49, 7.45, 15.536], [1.022, 5.808, 15.146], [0.423, 1.157, 14.862], [7.22, 4.211, 16.69], [5.328, 1.45, 17.974], [1.167, 3.548, 17.599], [3.672, 10.39, 19.572], [7.53, 7.96, 19.799], [9.855, 5.933, 15.011], [4.611, 6.801, 19.725], [8.998, 8.514, 21.836], [1.415, 7.566, 17.723], [0.908, 3.708, 15.37], [2.822, 2.436, 16.94], [6.925, 2.156, 13.15], [1.634, 5.499, 16.993], [8.558, 2.291, 15.468], [7.207, 3.095, 14.763]]}, "run_times": ["melt and quench of 2 cells with the learned potential PET-MAD, 64 runs (173 atoms): 3,303 to 6,552 s each on 4 vCPUs (AMD EPYC).", "r²SCAN relaxation, 128 runs (173 atoms): 122 to 1,024 s each on 16 vCPUs (AMD EPYC, Intel Xeon).", "HSE06 single point, 3 runs (173 atoms): 577 to 1,211 s each on 16 vCPUs (AMD EPYC, Intel Xeon)."]}